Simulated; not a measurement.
{"formula": "Na3Li3ZnF8", "space_group": "R-3m", "property": "Bader charges", "method": {"name": "r²SCAN, with Bader's analysis of the density", "program": "our DFT code", "known_error": "In our tests on over 100 crystals, our DFT code's and VASP's mean charges of an element differed by 0.01 e in the median, and by about 0.3 e at most, in perchlorates, where our DFT code's match a calculation with all the electrons."}, "notes": ["A Bader charge is not an oxidation state: in a salt it's usually smaller, and in an alloy it also counts how the atoms share the space.", "Our own script averages the atoms' charges, and gives any maximum of the density on a bond between two like atoms of a non-metal or metalloid to those atoms.", "The remaining notes are on the crystal's structure and ground state.", "The gap of a halide in r²SCAN is typically 25 to 35% too narrow, by our tests."], "structure": {"cell": {"a": 6.014, "c": 15.578}, "sites": [["Na", "9d", 0.5, 0, 0.5], ["Li", "9e", 0.5, 0, 0], ["Zn", "3a", 0, 0, 0], ["F", "6c", 0, 0, 0.2595], ["F", "18h", 0.1618, 0.8382, 0.0711]], "relaxed_in": "r²SCAN", "starting_structure": "a calculated one from the Alexandria database"}, "values": {"mean_charges_e": {"Na": 0.89, "Li": 0.92, "Zn": 1.46, "F": -0.86}, "mean_basin_volumes_Å3": {"Na": 7.6, "Li": 3.1, "Zn": 8.2, "F": 15.2}}, "ground_state": {"method": "r²SCAN", "program": "our DFT code", "energy_above_hull_meV_per_atom": 46, "magnetic_order": "none"}, "run_times": {"this_property": ["Our DFT code, r²SCAN single point with Bader charges (15 atoms, 6×6×6 k-mesh): 18 s on 4 vCPUs (Intel Xeon)."]}}